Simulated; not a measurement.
{"formula": "Hg0.743Mg0.257Te", "space_group": "F-43m", "property": "random alloy", "of": {"alloy": "Hg1-xMgxTe", "x": 0.257}, "method": {"name": "r²SCAN+rVV10 on a special quasirandom cell of 70 atoms, at 0 K and without the entropy of mixing; the gap is HSE06's without spin–orbit coupling, self-consistent on one k-point, plus what a dense mesh adds in the end members, and with degenerate band edges averaged", "program": "The DFT code, and icet 4.0 for the arrangement", "known_error": "In our tests on 14 alloys of tetrahedral semiconductors, the gap (with spin–orbit coupling, where that was calculated) was on average 0.2 eV narrower than the measured one (mostly at low temperature); outside the nitrides the bowing was on average 0.1 eV off, and usually too small; and six alloys' interaction parameters lay on average 0.03 eV from those fitted to phase diagrams, usually above."}, "notes": ["The gap with spin–orbit coupling is HSE06's, less the 0.25 eV that the coupling takes from the end members' gaps in r²SCAN+rVV10, in proportion.", "HgTe's gap counts as negative, since its bands are inverted.", "The distances are means over each shared site's 4 nearest atoms.", "The formation energy is relative to solid Hg, hcp Mg and trigonal Te."], "values": {"band_gap_eV": 0.71, "band_gap_with_spin_orbit_eV": 0.46, "gap_type": "direct", "valence_top_at": "Γ", "conduction_bottom_at": "Γ", "bowing_at_this_x_eV": 0.4, "end_members_gaps_in_this_structure_eV": {"HgTe": -0.09, "MgTe": 3.33}, "mixing_energy_meV_per_atom": 9.5, "interaction_parameter_eV_per_shared_site": 0.099, "formation_energy_eV_per_atom": -0.375, "density_g_per_cm3": 6.83, "volume_Å3_per_atom": 34.38, "volume_above_vegards_law_percent": 0.0, "mean_nearest_neighbour_distances_Å": {"Hg–Te": 2.83, "Mg–Te": 2.79}}, "structure": {"cell": {"a": 6.503}, "sites": [[{"Hg": 0.743, "Mg": 0.257}, "4a", 0, 0, 0], ["Te", "4c", 0.25, 0.25, 0.25]], "relaxed_in": "r²SCAN+rVV10", "starting_structure": "one between the relaxed HgTe and MgTe, both begun in the structure of HgTe, which is a measured one from the Crystallography Open Database"}, "ground_state": {"method": "r²SCAN+rVV10", "program": "dft", "energy_above_hull_meV_per_atom": 9}, "notes_on_the_results": {"notes": ["The structure is the supercell's average, in HgTe's symmetry, and the atoms lie up to 0.06 Å from its sites. A learned potential took the relaxation's first steps, and DFT finished it."]}, "run_times": {"this_property": ["r²SCAN+rVV10 single point, 4 runs (2 atoms): from 4 s to 6 s (both of those: 9×9×9 k-mesh, spin-polarised, light settings) on 4 vCPUs (AMD EPYC), summing to 21 s.", "r²SCAN+rVV10 relaxation, 2 runs (2 atoms): 9 s (11×11×11 k-mesh, 5 steps) and 10 s (15×15×15 k-mesh, 2 steps) on 4 vCPUs (AMD EPYC).", "r²SCAN+rVV10 single point with band energies, 3 runs (2 atoms, 9×9×9 k-mesh): from 4 s (bands at 2 k-points) to 10 s (bands at 332 k-points) on 4 vCPUs (AMD EPYC), summing to 20 s.", "r²SCAN+rVV10 single point with density of states (2 atoms, 2,000 k-points): 6 s on 4 vCPUs (AMD EPYC).", "r²SCAN+rVV10+SOC single point with density of states (2 atoms, 2,000 k-points): 9 s on 16 vCPUs (AMD EPYC).", "r²SCAN+rVV10+SOC single point with band energies (2 atoms, 2,000 k-points, bands at 8 k-points): 12 s on 4 vCPUs (AMD EPYC).", "The learned potential PET-MAD, first guess at the structure, which DFT may not use (2 atoms): 10 s on 4 vCPUs (AMD EPYC).", "r²SCAN+rVV10 single point, 4 runs (2 atoms): from 4 s (8×8×8 k-mesh) to 10 s (280 k-points) on 4 vCPUs (AMD EPYC), summing to 28 s.", "r²SCAN+rVV10 relaxation (2 atoms, 5×5×5 k-mesh, 4 steps): 7 s on 4 vCPUs (AMD EPYC).", "r²SCAN+rVV10 relaxation (70 atoms, 2×2×2 k-mesh, 4 steps): 2.0 min on 16 vCPUs (AMD EPYC).", "r²SCAN+rVV10 single point with band energies, 4 runs (2 atoms): from 4 s to 5 s (both of those: 35 k-points, bands at 2 k-points) on 4 vCPUs (AMD EPYC), summing to 19 s.", "r²SCAN+rVV10 single point with band energies (70 atoms, 1 k-point, bands at 1 k-point): 26 s on 16 vCPUs (AMD EPYC).", "The learned potential PET-MAD, relaxations of the shaken end members, with the choice of their supercell (70 atoms): 57 s on 4 vCPUs (AMD EPYC).", "HSE06 single point with band energies, 4 runs (2 atoms, bands at 2 k-points): from 5 s (4×4×4 k-mesh) to 12 s (6×6×6 k-mesh) on 16 vCPUs (AMD EPYC), summing to 34 s.", "icet and the learned potential PET-MAD, search for a special quasirandom structure, and its relaxation to start DFT from (70 atoms): 45 s on 4 vCPUs (AMD EPYC).", "r²SCAN+rVV10+SOC single point with band energies, 2 runs (2 atoms, 35 k-points, bands at 2 k-points): 7 to 9 s each on 4 vCPUs (AMD EPYC).", "HSE06 single point with unfolded bands (70 atoms, 1 k-point, bands at 1 k-point): 18 min on 32 vCPUs (AMD EPYC).", "Together these used 11 vCPU-hours.", "Of these, the runs added for a random alloy's supercell (methods run: r²SCAN+rVV10, a learned potential, HSE06, r²SCAN+rVV10+SOC) used 10 vCPU-hours.", "A calculation may also rest on runs that weren't added for it.", "Its runs, timed or not, include those on its pure end members."]}}